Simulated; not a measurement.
{"formula": "MgSiN2", "space_group": "Pna2_1", "property": "core-level shift in X-ray photoemission", "of": {"line": "Mg 2p", "reference": "magnesium, in space group 194"}, "method": {"name": "r²SCAN without spin–orbit coupling, with a core electron taken out of one atom in a supercell of 64 atoms, and the valence electrons relaxed (ΔSCF). Our own script subtracts the reference crystal's result", "program": "VASP 6.6.1, with our DFT code and pydefect 0.10.1 for a charged supercell's images", "known_error": "In our tests on 31 lines of mostly covalent crystals with a gap and no oxygen or halogen, it missed the measured shifts by 0.3 eV on average, usually too high, and by about 0.9 in diamond, AlN and ZnS, while in ionic oxides most shifts were about 1 eV too high."}, "notes": ["The hole leaves the supercell charged. The screening part includes a correction of +0.58 eV for its periodic images, with the electrons' permittivity of 4.0 to 4.1 that our DFT code gives in r²SCAN.", "Counted from the valence band's top, as the known error's measurements of such crystals are too, a shift tells as much of that top as of the atom's charge. Counted from the Fermi level, as most spectra are, the line would lie higher by up to that top's real distance from the conduction band. The top is r²SCAN's, whose error differs between kinds of state, so a small shift between two crystals with unlike tops may be the functional's.", "A positive shift is a higher binding energy than the reference's. The initial-state part is from the level's depth in the ground state, and the screening part is positive where the hole is screened less well than in the reference. Satellites, vibrations and surfaces are left out.", "The level's depth is from the crystal's own cell, and the screening part from two runs of the supercell with the same settings, with the hole and without. There the hole's atom is a species of its own, and the others may have softer PAW files.", "The reference was calculated at its measured structure.", "The remaining notes are on the crystal's structure and ground state.", "The gap in r²SCAN is typically 20 to 30% too narrow, by our tests."], "caution": "The crystal's structure or ground state is in some doubt; see the notes after the results.", "values": {"binding_energy_from_the_valence_band_top_eV": 48.16, "binding_energy_shift_eV": -1.34, "initial_state_part_eV": -3.14, "screening_part_eV": 1.81, "counted_from": "the valence band's top", "reference_counted_from": "the Fermi level"}, "structure": {"cell": {"a": 5.272, "b": 6.453, "c": 4.985}, "sites": [["Mg", "4a", 0.0846, 0.1228, 0], ["Si", "4a", 0.0701, 0.6254, 0.0124], ["N", "4a", 0.0484, 0.5953, 0.3594], ["N", "4a", 0.1094, 0.1557, 0.4229]], "relaxed_in": "r²SCAN", "starting_structure": "a calculated one from the Materials Project"}, "ground_state": {"method": "r²SCAN", "program": "our DFT code", "energy_above_hull_meV_per_atom": 0, "magnetic_order": "none"}, "notes_on_the_results": {"notes": ["The remaining notes are on the crystal's structure and ground state.", "Learned potentials relaxed some other structures of this formula and put them higher, and DFT didn't calculate them, so one may still be lower."]}, "run_times": {"this_property": ["Our DFT code, r²SCAN DFPT permittivity and Born charges with their ground state (16 atoms, 72 k-points, further k-points of its own for the field's response): 10 s on 16 vCPUs (AMD EPYC).", "pydefect, image-charge correction: 1 s on 4 vCPUs (AMD EPYC).", "Its runs, timed or not, include those on its reference."]}}